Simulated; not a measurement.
{"film": "amorphous TiSi₂O₆", "guest": "Bi", "charge": "+3", "method": "Plane-wave PAW DFT in our DFT code, at Γ, in fixed periodic cells with one added atom of the guest. Many starts were proposed by a learned potential, and r²SCAN found every structure here, with a cutoff of 330 eV, coarse grids and a held total spin. Energies are single points at those structures, with a free spin and the program's search for lower electronic states, in r²SCAN, r²SCAN+rVV10 and PBEsol at 570 eV, and in HSE06 and DD-PBE0 at 510 eV. (The cutoffs are smooth, and the program's warnings quote their upper ends, 10% higher.) Another method may prefer another site, spin or path than r²SCAN's. DD-PBE0 is PBE0 with 1/ε∞ of exact exchange, here 0.37. A full shell with a wide gap was tested for a magnetic state only in r²SCAN. There is no spin–orbit coupling, and no thermal or zero-point term. A cell's highest filled and lowest empty Kohn–Sham levels are given where they lie at the guest, shifted for its images, which can put them outside the gap.", "cells": "The film is modelled by 5 periodic cells, with no surface, which were chosen from 8 for a low energy and a wide gap. They were quenched from the melt, with springs to keep hot anions from pairing: 3 by the learned potential NEP89, under 1 GPa, at a median of about 10 K/ps and 2 by the learned potential PET-MAD-S 1.6 at a median of about 300 K/ps. The learned potential PET-MAD-S 1.6 then annealed each briefly and kept whichever of 210 or more local disturbances lowered it, and r²SCAN+rVV10 relaxed it to zero stress. This record uses 2 of them.", "check_against_measurements": "This film and charge haven't been checked. In the method's main check, which it missed, singly charged ions' barriers in SiO₂ and As₂Se₃ were about a quarter too low. Six looser comparisons were from 56% too low to 31% too high, and four disputed or doubtful measurements were missed by factors of 2 to 9.", "known_errors": "Cells' barriers scatter by a median 21% of their mean. A missed chain leaves a barrier too high, and a missed site too low. Searched twice as hard from another seed, 11 barriers under 2.8 eV moved by a mean of 7% (37% at worst). Higher ones are usually too high: 11 moved by a mean of 12% (39% at worst), mostly downwards. The RPA, at r²SCAN's structures, differed from 113 full shells' barriers by a mean of 4%, and VASP's r²SCAN from 14 barriers by 1%. In cells four times as large, 9 barriers at charge +1 moved by a mean of 1.4%, and 3 other saddles weren't found again. Real films have rarer and deeper traps, and other defects, than a few small cells do.", "film_alone": {"atoms_in_a_cell": {"O": 72, "Si": 24, "Ti": 12}, "density_g_per_cm3": 2.47, "r²SCAN_permittivity_at_Γ_as_a_median_of_three_cells": {"static": 5.7, "optical": 2.7}, "gap_at_Γ_eV": {"r²SCAN": 3.78, "r²SCAN+rVV10": 3.78, "PBEsol": 3.38, "HSE06": 5.08, "DD-PBE0": 7.1}}, "definitions": "A cell's barrier is the highest top on the lowest chain of hops found that takes the guest from its lowest site to a site at least 10 Å away, and counts from the lowest site. The search, in r²SCAN, pulled the guest from the low sites in many directions, ran elastic bands between some of them, converged the saddles that mattered, and relaxed to both sides of each. The other methods were run only at the first site and r²SCAN's one or two highest tops, so they can miss their own highest. It's that atom's own barrier, with no field and no other defect. The charge is the whole cell's, and the barrier has no correction for its images. The film's strain energy is that of its atoms as they stand, with the guest taken away, over the untouched film. Its lasting change compares the last site with the first, each emptied and relaxed. Two of the film's atoms count as bonded up to 0.33 Å over their covalent radii's sum, unless both are Si, Ge, B or P and they share two or more N, O or C neighbours. A bond is listed as broken or made only if their distance also changes by over 0.5 Å, and a metal's contacts with metals, Si or Ge aren't listed.", "this_charge's_mean_energy_over_the_stablest_at_mid-gap_eV": {"r²SCAN": 0.0, "HSE06": 0.0}, "mean_barrier_eV": {"r²SCAN": 2.34, "r²SCAN+rVV10": 2.35, "PBEsol": 2.08, "HSE06": 2.35, "DD-PBE0": 2.46}, "methods_spread_percent_of_r²SCAN's": 16, "methods_agree_on_the_cells'_order": true, "rates": {"about": "log₁₀ of the rate a second of such a move, from each method's mean barrier, with an assumed prefactor of 10¹³ a second, no field, and the film and the charge unchanged. An error of 0.2 eV is 1.5 powers of ten at 400 °C.", "100 °C": {"r²SCAN": -18.6, "r²SCAN+rVV10": -18.7, "PBEsol": -15.1, "HSE06": -18.7, "DD-PBE0": -20.2, "r²SCAN's_slowest_and_fastest_cells": [-21.8, -15.4]}, "400 °C": {"r²SCAN": -4.5, "r²SCAN+rVV10": -4.6, "PBEsol": -2.6, "HSE06": -4.6, "DD-PBE0": -5.4, "r²SCAN's_slowest_and_fastest_cells": [-6.3, -2.8]}}, "by_cell": {"cell 1": {"search": "6 paths that a learned potential proposed, 397 pulls and 15 bands met 132 sites and 36 converged saddles, in 12,170 force calls, of which the last 3,732 gained little or nothing.", "barrier_eV": {"r²SCAN": 2.58, "r²SCAN+rVV10": 2.57, "PBEsol": 2.24, "HSE06": 2.64, "DD-PBE0": 2.74}, "r²SCAN": {"lowest_site": {"film's_bonds_changed": {"broken": {"Ti–O": 2}, "made": {"Ti–O": 4}}, "neighbours_Å": "O 2.09, O 2.28, O 2.41, O 2.43, O 2.62", "guest's_Bader_charge_e": 2.07, "cell's_moment_μB": 0, "film's_strain_energy_eV": 4.37, "atoms_within_3.6_Å_of_the_guest_xyz": "O -1.59 -1.35 -0.02; O 1.04 -0.96 -1.78; O 1.89 0.49 1.42; O 0.58 -1.47 1.85; O -1.85 1.50 -1.11; O 1.51 1.67 -2.10; Si 1.52 -0.48 2.86; O 0.69 -3.17 -0.48; O -1.89 2.30 1.38; Si 0.71 -2.59 -1.95; Si -2.87 1.73 0.21; Si -3.11 -1.26 0.56; O -1.52 -0.23 -3.04; O -3.47 0.32 0.68"}, "highest_top": {"distance_from_the_lowest_site_Å": 2.5, "film's_bonds_changed_since_then": {"broken": {"Ti–O": 3}, "made": {"Ti–O": 3}}, "neighbours_Å": "O 2.06, O 2.14, O 2.30, O 2.59, O 2.71", "guest's_Bader_charge_e": 1.98, "cell's_moment_μB": 0, "film's_strain_energy_eV": 6.52, "atoms_within_3.6_Å_of_the_guest_xyz": "O -0.70 1.26 1.48; O 0.11 -1.42 1.59; O 2.13 -0.81 -0.27; O -2.59 0.03 0.01; O 0.89 -0.38 -2.53; Si -2.30 0.96 1.37; O -1.67 0.29 -2.34; Si 2.37 -0.25 -1.80; O 2.11 0.66 2.06; Ti 2.36 -1.15 1.72; Si -2.72 -0.62 -1.51; Si -0.32 0.49 -3.20; O -2.10 -2.12 -1.46; O -1.00 3.13 -0.79; Ti -1.11 -1.26 2.99; O 2.72 1.31 -1.84; O -2.49 -0.15 2.56"}, "hops": [{"top_eV": 2.58, "neighbours_at_the_top_Å": "O 2.06, O 2.14, O 2.30, O 2.59, O 2.71", "next_site_eV": 1.18, "neighbours_there_Å": "O 2.07, O 2.17, O 2.19, O 2.56, O 2.67, O 2.68", "guest_moves_Å": 3.8, "film's_largest_move_Å": 1.3, "lesser_sites_passed": 4}, {"top_eV": 2.19, "neighbours_at_the_top_Å": "O 2.21, O 2.21, O 2.39, O 2.46, O 2.73", "next_site_eV": 1.41, "neighbours_there_Å": "O 2.26, O 2.34, O 2.37, O 2.46, O 2.73", "guest_moves_Å": 2.7, "film's_largest_move_Å": 1.5, "lesser_sites_passed": 1}, {"top_eV": 2.25, "neighbours_at_the_top_Å": "O 2.16, O 2.38, O 2.41, O 2.42, O 2.56, O 2.72", "next_site_eV": 1.66, "neighbours_there_Å": "O 2.01, O 2.26, O 2.35, O 2.52, O 2.73", "guest_moves_Å": 1.7, "film's_largest_move_Å": 1.3}, {"top_eV": 2.49, "neighbours_at_the_top_Å": "O 2.08, O 2.12, O 2.41, O 2.65", "next_site_eV": 0.72, "neighbours_there_Å": "O 2.11, O 2.13, O 2.22, O 2.69, O 2.71", "guest_moves_Å": 2.4, "film's_largest_move_Å": 1.4, "lesser_sites_passed": 1}, {"top_eV": 2.13, "neighbours_at_the_top_Å": "O 2.06, O 2.18, O 2.42, O 2.52", "next_site_eV": 1.63, "neighbours_there_Å": "O 2.08, O 2.28, O 2.49, O 2.59, O 2.60, O 2.68", "guest_moves_Å": 5.2, "film's_largest_move_Å": 1.4, "lesser_sites_passed": 3}, {"top_eV": 2.47, "neighbours_at_the_top_Å": "O 2.22, O 2.33, O 2.34, O 2.44, O 2.50, O 2.65", "next_site_eV": 1.71, "neighbours_there_Å": "O 2.04, O 2.20, O 2.42", "guest_moves_Å": 0.9, "film's_largest_move_Å": 1.4, "lesser_sites_passed": 1}], "film's_bonds_changed_at_the_end": {"broken": {"Ti–O": 5}, "made": {"Ti–O": 5}}, "lasting_change_in_the_film_eV": 0.02}}, "cell 2": {"search": "8 paths that a learned potential proposed, 412 pulls and 15 bands met 139 sites and 53 converged saddles, in 15,810 force calls, of which the last 3,804 gained little or nothing. It had gone on from a lower site that was found after it first ended.", "barrier_eV": {"r²SCAN": 2.1, "r²SCAN+rVV10": 2.14, "PBEsol": 1.93, "HSE06": 2.06, "DD-PBE0": 2.18}, "r²SCAN": {"lowest_site": {"film's_bonds_changed": {"broken": {"Ti–O": 2}, "made": {"Ti–O": 5}}, "neighbours_Å": "O 2.03, O 2.21, O 2.24", "guest's_Bader_charge_e": 2.08, "cell's_moment_μB": 0, "film's_strain_energy_eV": 6.08, "atoms_within_3.6_Å_of_the_guest_xyz": "O -0.23 -1.67 -1.13; O 2.15 -0.43 0.27; O -0.14 1.29 -1.83; O -2.74 0.36 -1.56; O -2.64 -0.71 1.74; O 2.04 1.62 2.00; Si 3.02 0.57 1.26; O -0.41 -0.90 3.23; O -1.58 1.39 2.73; Si -0.54 -3.25 -1.19; Si -1.85 -0.14 3.06"}, "highest_top": {"distance_from_the_lowest_site_Å": 9.7, "film's_bonds_changed_since_then": {"broken": {"Ti–O": 4}, "made": {"Ti–O": 4}}, "neighbours_Å": "O 2.12, O 2.20, O 2.49", "guest's_Bader_charge_e": 2.05, "cell's_moment_μB": 0, "lowest_empty_level": {"over_the_film's_valence_edge_eV": 0.27, "share_on_the_guest": 0.63}, "film's_strain_energy_eV": 3.4, "atoms_within_3.6_Å_of_the_guest_xyz": "O 1.48 -0.69 -1.35; O -0.13 -1.41 1.68; O -0.20 0.88 -2.33; O -0.88 -2.63 -0.70; Si 1.37 0.42 -2.65; O 2.66 1.44 0.44; Ti -1.28 -2.87 1.08; O 2.21 1.70 -2.22"}, "hops": [{"top_eV": 1.12, "neighbours_at_the_top_Å": "O 2.02, O 2.24, O 2.28", "next_site_eV": 0.23, "neighbours_there_Å": "O 2.03, O 2.16, O 2.21", "guest_moves_Å": 2.3, "film's_largest_move_Å": 0.3}, {"top_eV": 1.99, "neighbours_at_the_top_Å": "O 2.10, O 2.17, O 2.22", "next_site_eV": 0.76, "neighbours_there_Å": "O 2.17, O 2.19, O 2.27, O 2.66, O 2.73", "guest_moves_Å": 3.1, "film's_largest_move_Å": 1.8, "lesser_sites_passed": 3}, {"top_eV": 2.09, "neighbours_at_the_top_Å": "O 2.12, O 2.17, O 2.53", "next_site_eV": 0.25, "neighbours_there_Å": "O 1.99, O 2.28, O 2.46, O 2.47", "guest_moves_Å": 6.0, "film's_largest_move_Å": 1.9, "lesser_sites_passed": 5}, {"top_eV": 2.0, "neighbours_at_the_top_Å": "O 2.00, O 2.37, O 2.42", "next_site_eV": 0.57, "neighbours_there_Å": "O 2.10, O 2.34, O 2.41, O 2.50, O 2.63, O 2.70", "guest_moves_Å": 3.9, "film's_largest_move_Å": 0.6}, {"top_eV": 1.5, "neighbours_at_the_top_Å": "O 2.29, O 2.33, O 2.33, O 2.48, O 2.60, O 2.68", "next_site_eV": 0.6, "neighbours_there_Å": "O 2.16, O 2.23, O 2.33, O 2.45", "guest_moves_Å": 0.5, "film's_largest_move_Å": 1.7}, {"top_eV": 2.1, "neighbours_at_the_top_Å": "O 2.12, O 2.20, O 2.49", "next_site_eV": 1.73, "neighbours_there_Å": "O 2.19, O 2.20, O 2.37, O 2.68", "guest_moves_Å": 5.0, "film's_largest_move_Å": 0.8, "lesser_sites_passed": 3}], "film's_bonds_changed_at_the_end": {"broken": {"Ti–O": 4}, "made": {"Ti–O": 3}}, "lasting_change_in_the_film_eV": -0.76}}}, "run_times": ["further relaxations at one charge, in r²SCAN at the searches' cutoff, in our DFT code, 2 runs (109 atoms): 66 to 69 s each on one H100.", "a stretch of the search for hops, in r²SCAN at the searches' cutoff, in our DFT code, 6 runs (109 atoms): 345 to 969 s each on one H100.", "searches for saddles and their ends with a learned potential, and not DFT, 4 runs (109 atoms): 352 to 366 s each on one shared H100.", "saddles from proposed paths, in r²SCAN at the searches' cutoff, in our DFT code, 2 runs (109 atoms): 113 to 136 s each on one H100.", "bands that could complete a lower chain, in r²SCAN at the searches' cutoff, in our DFT code, 3 runs (109 atoms): 17 to 39 s each on one H100.", "single points in r²SCAN, with the search for lower states, in our DFT code, 9 runs (108 to 109 atoms): 97 to 1,232 s each on 8 vCPUs (AMD EPYC 9755).", "single points in r²SCAN, then r²SCAN+rVV10, then PBEsol, with the search for lower states, in our DFT code, 6 runs (109 atoms): 174 to 223 s each on 8 vCPUs (AMD EPYC 9755).", "single points in HSE06, then DD-PBE0, with the search for lower states, in our DFT code, 6 runs (109 atoms): 16 to 34 s each on one H100.", "relaxations of the film with the guest taken out, in r²SCAN at the searches' cutoff, in our DFT code, 3 runs (108 atoms): 449 to 799 s each on 4 vCPUs (AMD EPYC 9755)."]}